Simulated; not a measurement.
{"subject": "Diffusion of one Nb adatom on W(110), with half a layer of O in threefold hollows (2×1)", "series": ["Adatoms on W(110), with half a layer of O in threefold hollows (2×1), in which the adatom changes"], "substrate": "The cell has W₆₄O₈ and one adatom, in 10.95 × 10.95 Å at 109°, and is 23.4 Å high. The slab was cut from the bulk crystal, with 4 atomic layers. The lowest 2 are held at the bulk's places. Its lattice constants are r²SCAN+rVV10's. The clean slab was relaxed in each semilocal method, also from one random shake, which found nothing lower by over 0.02 eV.", "method": {"r²SCAN+rVV10": "Plane-wave PAW in the DFT code, with a cutoff of 570 eV (the middle of a smooth one), 3 × 3 k-points centred on Γ, Gaussian smearing of 0.15 eV extrapolated to zero, and a dipole correction. Spin is collinear, with a free moment. Each site and saddle is converged to 0.03 eV/Å on DFT's own forces, and each saddle's DFT curvature along its path is negative or nearly zero, unless a doubt says otherwise. Forces had an SCF tolerance of 1e-6 eV an atom, which is looser than the default. Each energy had the default, and the program's search for lower electronic states.", "rev-vdW-DF2": "Converged in the same way in the same cell, with a cutoff of 510 eV. Its points began at r²SCAN+rVV10's, and it had no search of its own for other sites or paths.", "RPBE": "Converged in the same way in the same cell, with a cutoff of 510 eV. r²SCAN+rVV10's points didn't give its barriers, so it had a search of its own, from those paths.", "search": "The learned potential PET-MAD-S v1.6.0, corrected to this case's 72 r²SCAN+rVV10 points, proposed the structures. From 17 unlike places it found 4 sites and traced 11 paths between sites. Exchange with the surface's atoms isn't covered. Every energy here is DFT's, but which sites a saddle joins, and the stability of each point in other directions, rest on that corrected potential.", "left_out": "The energies have no zero-point or thermal part, and no spin–orbit coupling. The cell is neutral, and the surface has no defects but those named."}, "known_errors": ["Against 87 measured barriers on flat faces, mostly of metals, r²SCAN+rVV10's median error is 26% (0.08 eV), more often too high than too low, which misses our mark of 20%. Between cases that share an adatom or a substrate and differ by over 0.1 eV, it has the right order in 169 of 186 pairs, with a mean error of 47% of the mean difference. The measurements have errors too, and those of different laboratories sometimes differ severalfold. Only 9 of them aren't on metals (Ge(001), Si(001), TiO2(110), graphene), and there the median error is 31% (0.09 eV), or 26% in PBEsol.", "Against 26 measured adsorption energies of metal atoms, nearly all on metals, r²SCAN+rVV10's median error is 26% (0.53 eV; always guessing the measured median gives 15%), and it binds too strongly in 21. That misses our mark of 10%.", "A harder search from other starts, begun on another potential, was made for 19 random cases of this sort (4 slower ones, on the less symmetric faces above all, had not ended, and may do worse). It changed 1 of 18 barriers by over 0.03 eV (+0.12 eV), and 3 more had a value in only one of the searches. Rearranged structures are only met by chance, and it met one over 0.1 eV below the usual search's lowest in 4 of those cases. In one its lowest site was 0.1 eV (3%) lower.", "Thicker or wider slabs of this sort weren't tried with an adatom."], "meanings": "An adsorption energy is from the clean slab and the free atom, and is negative where the atom binds. A barrier for hopping is the highest saddle on the lowest route that was found from the adatom's lowest site to a copy of it, less that site's energy. A structure counts as rearranged, and not as a site, if an atom of the slab has left its place, or if the adatom lies over 2 Å below where it would touch the slab from above (by covalent radii).", "doubts": ["Some of these results are doubtful; see the notes after them."], "energies_eV": {"barrier for hopping, in the easiest direction": {"r²SCAN+rVV10": 0.946, "rev-vdW-DF2": 0.935, "RPBE": 0.893}, "barrier for hopping, in any other direction": {"r²SCAN+rVV10": 1.461, "rev-vdW-DF2": 1.364, "RPBE": 1.294}, "adsorption energy": {"r²SCAN+rVV10": -5.491, "rev-vdW-DF2": -6.073, "RPBE": -5.179}, "adsorption energy in the rearranged structure": {"r²SCAN+rVV10": -5.777}}, "agreement_between_methods": ["The barrier for hopping spans 0.053 eV among these 3 methods, or 6% of their mean size.", "The adsorption energy spans 0.894 eV among these 3 methods, or 16% of their mean size.", "They agree on the sign of each energy that more than one of them gives."], "routes_in_r²SCAN+rVV10": {"barrier for hopping, in the easiest direction": "On the corrected potential the route has 1 move, of 2.7 Å, and advances by (-0.9, 2.6) Å.", "barrier for hopping, in any other direction": "On the corrected potential the route has 4 moves, of 1.1, 1.7, 1.1 and 2.3 Å, and advances by (-5.5, 0.0) Å. At its highest saddle it is mostly the surface's atoms that move."}, "sites_and_saddles_in_r²SCAN+rVV10": {"lowest site": {"nearest_neighbours_A": "1 O at 1.95, 1 O at 1.96, 1 W at 2.56, 1 W at 2.59, 1 W at 2.98", "height_over_the_clean_slab's_outermost_atom_A": 0.81, "most_displaced_atom_of_the_slab": "O, by 1.21 Å, with its neighbours 1 Nb at 1.96, 1 W at 2.10, 1 W at 2.16 Å", "adatom's_Bader_charge_e": 1.25, "adatom's_Hirshfeld_moment_muB": 0.0, "change_in_the_work_function_eV": -0.66, "atoms_around_the_adatom_A": "Nb 0.00 0.00 0.00; O 0.50 -1.86 -0.29; O 0.95 1.69 -0.33; W 1.42 0.50 -2.07; W -1.53 0.34 -2.06; W -0.63 -2.15 -1.95; W 0.42 2.94 -1.93; W 2.15 -2.21 -1.81; O -0.98 3.88 -0.78"}, "saddle of the hop in the easiest direction": {"energy_over_the_lowest_site_eV": 0.946, "nearest_neighbours_A": "1 O at 1.90, 1 W at 2.39", "height_over_the_clean_slab's_outermost_atom_A": 0.89, "most_displaced_atom_of_the_slab": "O, by 1.15 Å, with its neighbours 1 Nb at 1.90, 2 W at 2.16 Å", "adatom's_Bader_charge_e": 1.02, "adatom's_Hirshfeld_moment_muB": 0.93, "cell's_moment_muB": 1.02, "change_in_the_work_function_eV": -0.8, "adatom's_rough_share_of_the_motion_along_the_path": 0.89, "atoms_around_the_adatom_A": "Nb 0.00 0.00 0.00; O 1.67 0.86 -0.30; W -0.72 -0.44 -2.24; O 1.74 -2.11 -0.78; W 2.19 -0.41 -1.97; W 1.28 2.10 -2.02; O -0.08 3.12 -0.84; W -1.52 2.15 -2.01; W 0.26 -2.90 -2.03; W -3.33 -0.48 -2.04"}, "saddle of the hop in another direction": {"energy_over_the_lowest_site_eV": 1.461, "nearest_neighbours_A": "1 O at 2.08, 1 O at 2.11, 1 W at 2.44, 1 W at 2.65", "height_over_the_clean_slab's_outermost_atom_A": 0.89, "most_displaced_atom_of_the_slab": "O, by 0.65 Å", "adatom's_Bader_charge_e": 1.14, "adatom's_Hirshfeld_moment_muB": 0.28, "cell's_moment_muB": 0.34, "change_in_the_work_function_eV": -1.03, "adatom's_rough_share_of_the_motion_along_the_path": 0.05, "atoms_around_the_adatom_A": "Nb 0.00 0.00 0.00; O -1.25 -1.49 -0.74; O -1.68 1.15 -0.57; W -0.95 0.16 -2.24; W 1.78 0.27 -1.95; W 0.10 -2.43 -2.01; O 3.33 1.06 -0.84; W 0.92 2.84 -2.08; W -1.71 2.73 -2.02; W 2.71 -2.32 -2.06; W -2.75 -2.32 -2.10"}, "other site 1": {"energy_over_the_lowest_site_eV": 0.714, "nearest_neighbours_A": "1 O at 2.06, 1 O at 2.18, 1 W at 2.51, 1 W at 2.56", "height_over_the_clean_slab's_outermost_atom_A": 0.88, "most_displaced_atom_of_the_slab": "O, by 0.29 Å", "adatom's_Bader_charge_e": 1.04, "adatom's_Hirshfeld_moment_muB": 0.51, "cell's_moment_muB": 0.62, "change_in_the_work_function_eV": -1.0, "atoms_around_the_adatom_A": "Nb 0.00 0.00 0.00; O 1.88 -0.56 -0.65; O 0.86 1.88 -0.69; W -0.66 1.17 -2.12; W 0.24 -1.49 -2.06; W 2.21 1.05 -2.03; W -2.35 -1.55 -1.99; O -3.79 -0.62 -0.85; W -3.27 1.04 -2.01; W 3.12 -1.53 -1.99"}, "rearranged structure": {"energy_over_the_lowest_site_eV": -0.286, "nearest_neighbours_A": "1 O at 1.84, 1 O at 2.12, 1 W at 2.59, 1 W at 2.67, 1 W at 2.89, 1 W at 3.04", "height_over_the_clean_slab's_outermost_atom_A": 0.84, "most_displaced_atom_of_the_slab": "O, by 1.63 Å, with its neighbours 1 Nb at 1.84, 1 W at 2.02 Å", "adatom's_Bader_charge_e": 1.24, "adatom's_Hirshfeld_moment_muB": 0.0, "change_in_the_work_function_eV": -0.57, "atoms_around_the_adatom_A": "Nb 0.00 0.00 0.00; O 1.54 -0.99 0.22; O -0.44 1.96 -0.68; W 0.93 1.17 -2.12; W -1.03 -1.36 -2.05; W 1.80 -1.44 -1.74; W -1.91 1.20 -2.04; O 1.30 -3.28 -0.80; W -0.02 3.69 -1.99"}}, "in_the_other_searches": {"RPBE": {"lowest site": {"nearest_neighbours_A": "1 O at 1.95, 1 O at 1.97, 1 W at 2.59, 1 W at 2.61, 1 W at 2.99", "size_of_the_adatom's_moment_muB": 0.0}, "saddle of the easiest hop": {"nearest_neighbours_A": "1 O at 1.91, 1 W at 2.40", "size_of_the_adatom's_moment_muB": 0.6}}}, "clean_surface": {"work_function_eV": {"r²SCAN+rVV10": 5.13, "rev-vdW-DF2": 5.33, "RPBE": 5.0}, "top_layer's_d_band_centre_from_the_Fermi_level_eV": {"r²SCAN+rVV10": {"W": -0.15}}}, "free_atom": {"moment_muB": {"r²SCAN+rVV10": 5.0, "rev-vdW-DF2": 5.0, "RPBE": 5.0}, "has_fractional_occupations_in": ["rev-vdW-DF2"]}, "notes_on_the_results": {"doubts": ["RPBE converged on a lower minimum than the one given, which the search's last paths don't include, so it may have missed a lower site.", "The search met a structure in which the atom has gone beneath the surface, or displaced or reacted with its atoms, and which is 0.29 eV lower in r²SCAN+rVV10 and 0.36 eV lower in RPBE. So any barriers are those of a metastable adatom, and the barrier to that structure, which wasn't calculated, may be lower.", "In r²SCAN+rVV10 and RPBE a path between sites that is lower than the hop leads down into a rearranged structure, on the corrected potential. It wasn't counted as a hop, so the atom may well sink or react before it hops, and no rates are given."]}, "run_times": ["r²SCAN+rVV10 relaxation of a clean slab (72 atoms): 1,171 s on 16 vCPUs (AMD EPYC).", "search for sites and paths on the learned potential PET-MAD-S v1.6.0 (73 atoms): 530 s on 8 vCPUs (AMD EPYC).", "r²SCAN+rVV10 single points that steer the search in the DFT code, 17 runs (73 atoms): 15 to 42 s each on one H100.", "search for sites and paths on the learned potential PET-MAD-S v1.6.0, corrected to the DFT points so far, 9 runs (73 atoms): 191 to 2,031 s each on 8 vCPUs (AMD EPYC, Intel Xeon).", "search for sites and paths on the learned potential PET-MAD-S v1.6.0, corrected to the DFT points so far (73 atoms): 978 s on 16 vCPUs (AMD EPYC).", "r²SCAN+rVV10 points that settle a minimum, and its search for lower states, in the DFT code, 3 runs (73 atoms): 58 to 78 s each on one H100.", "r²SCAN+rVV10 points that settle a saddle, and its search for lower states, in the DFT code, 6 runs (73 atoms): 70 to 111 s each on one H100.", "r²SCAN+rVV10 single point of a clean slab, with the search for lower states, in the DFT code (72 atoms): 992 s on 16 vCPUs (AMD EPYC).", "r²SCAN+rVV10 states of a free atom in the DFT code (1 atoms): 95 s on 8 vCPUs (AMD EPYC).", "r²SCAN+rVV10 single points for the adatom's vibrations in the DFT code, 2 runs (73 atoms): 35 to 52 s each on one H100.", "rev-vdW-DF2 relaxation of a clean slab, 2 runs (72 atoms): 103 to 569 s each on 16 vCPUs (AMD EPYC, Intel Xeon).", "rev-vdW-DF2 single point of a clean slab, with the search for lower states, in the DFT code (72 atoms): 304 s on 16 vCPUs (AMD EPYC).", "rev-vdW-DF2 states of a free atom in the DFT code (1 atoms): 48 s on 8 vCPUs (AMD EPYC).", "rev-vdW-DF2 points that settle a minimum, and its search for lower states, in the DFT code (73 atoms): 42 s on one H100.", "rev-vdW-DF2 points that settle a saddle, and its search for lower states, in the DFT code, 4 runs (73 atoms): 53 to 65 s each on one H100.", "RPBE relaxation of a clean slab, 2 runs (72 atoms): 90 to 520 s each on 16 vCPUs (AMD EPYC, Intel Xeon).", "RPBE single point of a clean slab, with the search for lower states, in the DFT code (72 atoms): 565 s on 16 vCPUs (AMD EPYC).", "RPBE states of a free atom in the DFT code (1 atoms): 28 s on 8 vCPUs (AMD EPYC).", "RPBE points that settle a minimum, and its search for lower states, in the DFT code, 4 runs (73 atoms): 48 to 59 s each on one H100.", "RPBE points that settle a saddle, and its search for lower states, in the DFT code, 11 runs (73 atoms): 40 to 99 s each on one H100.", "RPBE single points that steer the search in the DFT code, 10 runs (73 atoms): 11 to 47 s each on one H100."]}